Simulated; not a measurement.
{"formula": "Bi2Te3", "space_group": "R-3c", "property": "spin–orbit splittings at the band edges", "method": {"name": "r²SCAN with spin–orbit coupling", "program": "dft", "known_error": "In our tests on 11 semiconductors with no atom heavier than tellurium, r²SCAN's split-off energies were typically 5% under the measured ones (in Carrier and Wei, arXiv:cond-mat/0403409), while its gaps are usually too narrow, and its spin splittings have had only one test against measurement (Sakano et al., arXiv:1205.3005)."}, "notes": ["The bands, and so the gap, were made self-consistent with spin–orbit coupling, with no atom moved.", "The crystal has an inversion, which with time reversal keeps every level twofold, so no band's spins are split.", "Coordinates of k are in the reciprocal axes of the conventional cell.", "The remaining notes are on the crystal's structure and ground state.", "The ground state's two gaps alone don't show whether spin–orbit coupling has inverted the bands.", "Without spin–orbit coupling, the gap in r²SCAN+rVV10 of a compound of Pb, Bi or Po can be far wider than the real one, as it is in PbTe and Bi₂Te₃.", "With spin–orbit coupling a gap in r²SCAN+rVV10 is usually too narrow, unless the bands are inverted, so it needn't be nearer the real one than the gap without."], "caution": "Some of these results are doubtful; see the notes after them.", "values": {"r²SCAN_gap_without_the_coupling_eV": 0.63, "r²SCAN_gap_with_the_coupling_eV": 0.25, "valence_top_at": "near k = (0, 0, 0.62)", "conduction_bottom_at": "near k = (0, 0.3, 0.72)", "valence_spin_splitting_meV": 0, "valence_spin_splitting_coefficient_α_eV_Å": 0, "conduction_spin_splitting_meV": 0, "conduction_spin_splitting_coefficient_α_eV_Å": 0}, "measured": ["Measured on Bi2Te3 (rhombohedral, R-3m): band gap 0.14 eV.", "Measured on Bi2Te3 (rhombohedral tetradymite, R-3m): band gap 0.15 eV (spectroscopy).", "Measured on Bi2Te3 (R-3m): band gap 0.13 eV (298 K)."], "structure": {"cell": {"a": 7.856, "c": 21.165}, "sites": [["Bi", "12c", 0, 0, 0.1538], ["Te", "18e", 0.3039, 0, 0.25]], "relaxed_in": "r²SCAN+rVV10", "starting_structure": "a calculated one from the Alexandria database"}, "ground_state": {"method": "r²SCAN+rVV10", "program": "dft", "energy_above_hull_meV_per_atom": 110, "magnetic_order": "none"}, "notes_on_the_results": {"notes": ["In so narrow a gap the coupling may have inverted the bands, which this calculation doesn't check.", "Without the coupling, neither edge is a threefold level that lies clear of the other bands, so no split-off energy is given.", "The remaining notes are on the crystal's structure and ground state.", "The crystal lies 110 meV per atom above another structure of this formula, a measured one (COD 9012064) in space group R-3m."]}, "run_times": {"this_property": ["r²SCAN single point, 2 runs (10 atoms): 6 s (3×3×3 k-mesh) and 8 s (100 k-points) on 4 vCPUs (AMD EPYC).", "r²SCAN single point with band energies (10 atoms, 4×4×4 k-mesh, bands at 61 k-points): 10 s on 16 vCPUs (AMD EPYC).", "r²SCAN single point with band energies, 3 runs (10 atoms, 4×4×4 k-mesh): from 19 s (bands at 27 k-points) to 43 s (bands at 45 k-points) on 4 vCPUs, summing to 82 s.", "r²SCAN+SOC single point with band energies (10 atoms, 50 k-points, with a search for the band edges over many further k-points): 15 s on 16 vCPUs (AMD EPYC).", "Together these used 13 vCPU-minutes."]}}